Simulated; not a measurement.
{"formula": "Y3IrSn3", "space_group": "C2/m", "property": "Bader charges", "method": {"name": "r²SCAN, with Bader's analysis of the density", "program": "our DFT code", "known_error": "In our tests on over 100 crystals, our DFT code's and VASP's mean charges of an element differed by 0.01 e in the median, and by about 0.3 e at most, in perchlorates, where our DFT code's match a calculation with all the electrons."}, "notes": ["Sites are numbered by element in the order of the structure's list, and are given only where an element's atoms differ by 0.05 e or more.", "A Bader charge is not an oxidation state: in a salt it's usually smaller, and in an alloy it also counts how the atoms share the space.", "Our own script averages the atoms' charges, and gives any maximum of the density on a bond between two like atoms of a non-metal or metalloid to those atoms.", "Electrons between the atoms, as in an electride, count as an atom's unless the density has a maximum there.", "The values leave out spin–orbit coupling."], "structure": {"cell": {"a": 11.084, "b": 4.475, "c": 14.956, "beta": 109.23}, "sites": [["Y", "4i", 0.02, 0, 0.3802], ["Y", "4i", 0.0994, 0, 0.9226], ["Y", "4i", 0.2368, 0, 0.2423], ["Ir", "4i", 0.2554, 0, 0.618], ["Sn", "4i", 0.3514, 0, 0.4664], ["Sn", "4i", 0.3739, 0, 0.9235], ["Sn", "4i", 0.4793, 0, 0.766]], "relaxed_in": "r²SCAN", "starting_structure": "a calculated one from the Alexandria database"}, "values": {"mean_charges_e": {"Y": 1.61, "Ir": -1.87, "Sn": -0.98}, "charges_of_unlike_sites_e": {"Y1": 1.66, "Y2": 1.52, "Y3": 1.64, "Sn1": -0.18, "Sn2": -1.46, "Sn3": -1.31}, "mean_basin_volumes_Å3": {"Y": 17.3, "Ir": 28.6, "Sn": 31.6}}, "ground_state": {"method": "r²SCAN", "program": "our DFT code", "energy_above_hull_meV_per_atom": 20, "magnetic_order": "none"}, "run_times": {"this_property": ["Our DFT code, r²SCAN single point with Bader charges (14 atoms, 288 k-points): 25 s on 16 vCPUs (AMD EPYC)."]}}